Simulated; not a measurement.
{"step": "CH3C(CH2)CH3* → CH3C(CH2)CH2* + H*", "face": "tetragonal MoSi₂(112)", "about": "Part of a network of reactions for the thermal atomic layer deposition of MoSi2 on itself. The slab was cut from the crystal at rev-vdW-DF2's lattice (a = 3.215, c = 7.867 Å), and is 8.3 Å thick, with its lowest 57% of atoms held and Si outermost. In rev-vdW-DF2 it had the lowest surface energy of 19 endings of 9 low-index faces that aren't polar, each in its smallest cell, at chemical potentials midway between those of the film's equilibria with its two neighbouring solids. In rev-vdW-DF2's tests of this slab with Cl, CO and an adatom, a finer k-mesh than the energies' moved an energy of adsorption by up to 0.02 eV (1.8%), a wider cell (where the site was the same) by 0.03 eV (2.3%), and more held layers by 0.09 eV (7.4%), where the percentages are of those energies' mean size. Its outer atoms shift off their symmetric places, in patterns that lie within 0.02 eV a cell of one another. The film is taken to be this form of the crystal, though it may grow in another, or be amorphous.", "method": "Plane-wave PAW DFT in our DFT code. rev-vdW-DF2 made the structures and vibrations, from starts that learned potentials proposed, and r²SCAN+rVV10, optB88-vdW and RPBE are single points on those structures. optB88-vdW is close kin to rev-vdW-DF2, so their agreement shows little, and RPBE has no dispersion, so it binds large fragments too weakly. A star marks what is adsorbed. Each fragment is alone in its cell on a clean face, where a film that grows is crowded and rough. Energies are electronic, with no zero-point energy unless they say so. The slab is Mo24Si60, with its lowest 48 atoms held, in a cell of 1.24 nm² by 25 Å, with a dipole correction. Its k-mesh is 2×2 shifted for structures and 3×3 for energies, which are extrapolated from a Gaussian smearing of 0.2 eV. Each energy had a search for lower electronic states. rev-vdW-DF2's also tested for a magnet, and the other methods have spin only where it found one. Wavenumbers are with the slab held still, so by the reduced mass the stretch of a bond to one of its atoms is too low, by up to about half where that atom is much the lighter. Reactants and products are each at their lowest found, and apart, from runs that aren't among those timed here. Free molecules and solids were relaxed in rev-vdW-DF2 too, in cells and meshes of their own, and each method has one cutoff for them and the slab. Atoms count as bonded within 1.22 times the sum of their covalent radii plus 0.1 Å, and hollows of different stacking aren't told apart.", "search": "The learned potential PET-MAD began 18 scans and 40 guesses with the bonds half made, and refined the lowest, which it also tried at 24 other places. Another learned potential climbed from 32 copies of the lowest tops. DFT tried 3 of the lowest paths, and a lower one may exist. Moves between sites and conformers are taken to be faster than the step. One calculator jumped between all these structures, which is the likely cause of any warning on its trajectory's energy.", "known_errors": ["Against 15 barriers of small molecules on Ru, Rh, Ir and NiAl, derived from measurements (three are those of functionals that match molecular beams, one of them RPBE), the mean absolute error was 0.41 eV (46% of the mean size) in rev-vdW-DF2, 0.50 (55%) in r²SCAN+rVV10, 0.35 (39%) in optB88-vdW and 0.16 (18%) in RPBE. On average rev-vdW-DF2 put the 7 from the gas 0.56 eV (77%) too low, the 5 splittings on the surface 0.29 eV (31%) too low and the 3 recombinations 0.28 eV (22%) too high. In rev-vdW-DF2, 29 differences between them of over 0.2 eV (0.87 on average) were 58% off, and 86% had the right sign. So rev-vdW-DF2 missed our pass mark (0.2 eV and 25%, with differences under 50% off and 85% right in sign). RPBE met it. Trends between faces are barely tested. No measured case had a halogen, a precursor or a large ligand, or was on Mo or a silicide.", "A random 162 steps were searched again on PET-MAD alone, about three times as hard and from another seed. In rev-vdW-DF2 its top was over 0.1 eV lower (about 14% of a typical barrier) in 24, and that much higher in 11. Only 10 of the lower ones were converged saddles that lead to the products, and those were at most 0.5 eV lower.", "As a test of the program alone, VASP made r²SCAN+rVV10 single points on the same structures for 1099 steps of smaller fragments without spin. Its barriers differed from our DFT code's by a mean 0.004 eV (0.6% of their mean size), and by at most 0.03."], "outcome": "The top is a saddle that was converged on DFT's forces, with a negative curvature along its mode. DFT relaxations from its two sides gave the structures before and after it. Those could stop at 0.05 eV/Å, so either may be a shelf and no true minimum.", "top_above_the_reactants_eV": {"rev-vdW-DF2": 0.71, "r²SCAN+rVV10": 0.81, "optB88-vdW": 0.7, "RPBE": 0.53, "range": "0.28 eV, 41% of their mean size (0.11 eV without RPBE)"}, "top_above_the_free_molecule_eV": {"rev-vdW-DF2": -0.48, "r²SCAN+rVV10": -0.53, "optB88-vdW": -0.49, "RPBE": 0.3, "range": "0.83 eV, 184% of their mean size (0.05 eV without RPBE)", "signs": "differ, but only by RPBE's"}, "reaction_energy_eV": {"rev-vdW-DF2": -0.22, "r²SCAN+rVV10": -0.24, "optB88-vdW": -0.22, "RPBE": -0.18, "range": "0.06 eV, 28% of their mean size (0.02 eV without RPBE)", "signs": "agree"}, "rates": {"about": "By transition-state theory, at kT/h over the highest in free energy of the top and the two sides, with no tunnelling, diffusion or count of equivalent paths. Where two fragments meet, a constant is per site, and is to be multiplied by both coverages. The adsorbate's atoms vibrate harmonically on a rigid slab, with imaginary modes and those under 50 cm⁻¹ raised to that, which understates the entropy of what is loosely bound.", "°C": [200, 300, 400], "forward": {"rev-vdW-DF2_zero_point_change_to_the_top_eV": -0.17, "rev-vdW-DF2_prefactor_over_the_top_at_300_°C_per_s": "2.3e+13", "log10_rate_constant_per_s": {"rev-vdW-DF2": [7.6, 8.7, 9.4], "r²SCAN+rVV10": [6.5, 7.8, 8.7], "optB88-vdW": [7.6, 8.7, 9.5], "RPBE": [9.5, 10.3, 10.8], "range": [3.0, 2.5, 2.1], "range_without_RPBE": [1.1, 0.9, 0.8]}}, "backward": {"rev-vdW-DF2_zero_point_change_to_the_top_eV": -0.06, "rev-vdW-DF2_prefactor_over_the_top_at_300_°C_per_s": "6.5e+13", "log10_rate_constant_per_s": {"rev-vdW-DF2": [4.5, 6.2, 7.4], "r²SCAN+rVV10": [3.3, 5.2, 6.6], "optB88-vdW": [4.5, 6.2, 7.4], "RPBE": [6.9, 8.2, 9.1], "range": [3.6, 3.0, 2.5], "range_without_RPBE": [1.2, 1.0, 0.8]}}, "from_the_gas": {"about": "Of an ideal gas that is trapped at every collision, and then either leaves or takes this step, on 15 sites a nm².", "collisions_per_site_and_s_at_10_Pa": [11000.0, 9800.0, 9000.0], "log10_chance_per_collision": {"rev-vdW-DF2": [0.0, -0.1, -0.3], "r²SCAN+rVV10": [0.0, 0.0, -0.2], "optB88-vdW": [0.0, -0.1, -0.3], "RPBE": [-6.7, -6.2, -5.9], "range": [6.7, 6.2, 5.7], "range_without_RPBE": [0.0, 0.1, 0.1]}}}, "in_rev-vdW-DF2": {"apart": {"CH3C(CH2)CH3*": "C to 1 Si (×2)", "CH3C(CH2)CH2*": "C to 1 Si (×3)", "H*": "H to 1 Si"}, "along_the_path": {"before": {"eV_against_the_top_on_the_structures_mesh": -0.24, "parting_C9–H11_Å": 1.1, "bonded": "C to 1 Si"}, "top": {"eV_against_the_top_on_the_structures_mesh": 0.0, "parting_C9–H11_Å": 1.39, "bonded": "C to 1 Si; H to 1 Si"}, "after": {"eV_against_the_top_on_the_structures_mesh": -0.69, "parting_C9–H11_Å": 3.66, "bonded": "C to 1 Si; H to 1 Si"}}, "at_the_top": {"bonds_to_the_slab_Å": {"C1–Si(s)": [1.98], "H11–Si(s)": [1.75]}, "own_bonds_Å": {"C1–C4": 1.48, "C4–C5": 1.5, "C4–C9": 1.4, "C9–H11": 1.39}, "bader_charge_e": -0.6, "bader_charges_e": {"C1": -0.55, "C4": -0.02, "C5": 0.01, "C9": -0.06}, "work_function_eV": {"clean": 4.58, "with_it": 4.1}, "largest_move_of_a_slab_atom_Å": 0.42, "wavenumbers_cm-1": "898i 70 88 117 143 166 253 376 391 424 530 570 725 796 869 957 978 983 1050 1076 1147 1257 1285 1351 1368 1397 1417 1434 1508 2894 2932 2935 2988 3005 3010 3068", "structure_Å": "C1 0.00 0.00 2.11; H2 0.74 0.78 2.34; H3 0.34 -0.97 2.51; C4 -1.36 0.34 2.57; C5 -2.30 -0.79 2.85; H6 -3.33 -0.45 2.98; H7 -1.99 -1.30 3.78; H8 -2.27 -1.55 2.05; C9 -1.76 1.67 2.77; H10 -0.98 2.43 2.86; H11 -2.41 2.25 1.69; H12 -2.61 1.82 3.45; Si(s) 0.10 -0.21 0.14; Si(s) -2.91 2.83 0.11"}}, "notes": ["No barrier was sought between the gas and its adsorbed state."], "run_times": ["a search for a fragment's poses with the learned potential PET-MAD (96 atoms): 674 s on 16 vCPUs (AMD EPYC).", "a search for a step's saddles with the learned potential PET-MAD (96 atoms): 1,993 s on 16 vCPUs (Intel Xeon).", "rev-vdW-DF2 search for a saddle and its ends in our DFT code, with the learned potential PET-MAD choosing the steps, 2 runs (96 atoms): 682 to 1,867 s each on 16 vCPUs (Intel Xeon).", "rev-vdW-DF2 relaxation of a slab in our DFT code (84 atoms): 23 s on 16 vCPUs (AMD EPYC).", "rev-vdW-DF2 single point on a slab in our DFT code, with a search for lower electronic states, 3 runs (84 to 96 atoms): 16 to 347 s each on 16 vCPUs (AMD EPYC, Intel Xeon).", "r²SCAN+rVV10 single point on a slab in our DFT code, with a search for lower electronic states, 2 runs (84 to 96 atoms): 92 to 97 s each on 16 vCPUs (AMD EPYC).", "optB88-vdW single point on a slab in our DFT code, with a search for lower electronic states, 2 runs (84 to 96 atoms): 29 to 62 s each on 16 vCPUs (AMD EPYC).", "RPBE single point on a slab in our DFT code, with a search for lower electronic states, 2 runs (84 to 96 atoms): 41 to 50 s each on 16 vCPUs (AMD EPYC, Intel Xeon).", "searches for saddles and their ends with a learned potential, and not DFT (96 atoms): 29 s on one shared H100.", "rev-vdW-DF2 force constants of an adsorbate by finite differences in our DFT code, 2 runs (96 atoms): 380 to 657 s each on 16 vCPUs (AMD EPYC, Intel Xeon)."]}